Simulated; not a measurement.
{"formula": "Fe3O(TeO3)3Cl", "space_group": "P2_1/c", "property": "electric field gradients and quadrupole couplings", "method": {"name": "r²SCAN+U (U = 2.5 eV on Fe)", "program": "dft", "known_error": "In our tests on 74 crystals, none a known magnet or with a U, 83 quadrupole couplings lay typically 10% from the measured ones, but small ones can be far off, and in four salts with nearly degenerate d orbitals Fe's Mössbauer splittings were mostly 1.6 to 3 times too large."}, "notes": ["The gradients are for atoms at rest. Vzz is the tensor's principal value of largest size. A coupling is the size of eQVzz/h, for the isotope's tabulated quadrupole moment Q (Stone, IAEA, INDC(NDS)-0833, 2021). A site's number counts its element's sites in the structure's order.", "Spin–orbit coupling is left out, which can move the gradients at and beside Te. In our tests it moved some heavy elements' by next to nothing, and Bi's in Bi₂Se₃ by over half.", "The gradients are those of the magnetic state, whose order, uneven filling of the orbitals or slight distortion can give a site a gradient or an asymmetry that the structure's symmetry forbids. Where it makes a site's atoms differ, the largest is given. An NQR line leaves out the hyperfine field of that order, which would split it.", "The remaining notes are on the crystal's structure and ground state.", "In our tests on oxides, the gap in r²SCAN with a U missed measured ones by 0.5 eV on average, and was about as often too wide as too narrow.", "r²SCAN+U can choose the wrong magnetic order, or give one to a crystal that really has none."], "caution": "Some of these results are doubtful; see the notes after them.", "structure": {"cell": {"a": 4.934, "b": 16.276, "c": 13.021, "beta": 109.78}, "sites": [["Fe", "4e", 0.1345, 0.065, 0.0938], ["Fe", "4e", 0.2072, 0.2376, 0.72], ["Fe", "4e", 0.3594, 0.0523, 0.8972], ["Te", "4e", 0.169, 0.6194, 0.2153], ["Te", "4e", 0.3677, 0.5851, 0.8003], ["Te", "4e", 0.434, 0.2468, 0.9966], ["Cl", "4e", 0.4252, 0.5884, 0.0521], ["O", "4e", 0.0106, 0.651, 0.3306], ["O", "4e", 0.0579, 0.5275, 0.6938], ["O", "4e", 0.1395, 0.6696, 0.8175], ["O", "4e", 0.15, 0.233, 0.3595], ["O", "4e", 0.2376, 0.2013, 0.5781], ["O", "4e", 0.249, 0.5269, 0.5021], ["O", "4e", 0.2682, 0.1368, 0.9952], ["O", "4e", 0.437, 0.7019, 0.2547], ["O", "4e", 0.4502, 0.5408, 0.309], ["O", "4e", 0.4625, 0.1345, 0.8003]], "relaxed_in": "r²SCAN+U (U = 2.5 eV on Fe)", "starting_structure": "a calculated one from the Materials Project"}, "values": {"sites": {"Fe1": {"Vzz_1e21_V_per_m2": 3.01, "asymmetry": 0.54}, "Fe2": {"Vzz_1e21_V_per_m2": 6.19, "asymmetry": 0.17}, "Fe3": {"Vzz_1e21_V_per_m2": 1.43, "asymmetry": 0.77}, "Te1": {"Vzz_1e21_V_per_m2": -49.4, "asymmetry": 0.22}, "Te2": {"Vzz_1e21_V_per_m2": -46.1, "asymmetry": 0.22}, "Te3": {"Vzz_1e21_V_per_m2": -47.0, "asymmetry": 0.35}, "Cl": {"Vzz_1e21_V_per_m2": -5.52, "asymmetry": 1.0, "isotope": "35Cl", "quadrupole_coupling_size_MHz": 10.9, "highest_NQR_line_MHz": 6.29}, "O1": {"Vzz_1e21_V_per_m2": 8.17, "asymmetry": 0.95, "isotope": "17O", "quadrupole_coupling_size_MHz": 5.06, "highest_NQR_line_MHz": 1.35}, "O2": {"Vzz_1e21_V_per_m2": 9.92, "asymmetry": 0.33, "isotope": "17O", "quadrupole_coupling_size_MHz": 6.14, "highest_NQR_line_MHz": 1.8}, "O3": {"Vzz_1e21_V_per_m2": 12.5, "asymmetry": 0.18, "isotope": "17O", "quadrupole_coupling_size_MHz": 7.73, "highest_NQR_line_MHz": 2.3}, "O4": {"Vzz_1e21_V_per_m2": 10.8, "asymmetry": 0.75, "isotope": "17O", "quadrupole_coupling_size_MHz": 6.67, "highest_NQR_line_MHz": 1.84}, "O5": {"Vzz_1e21_V_per_m2": 11.4, "asymmetry": 0.23, "isotope": "17O", "quadrupole_coupling_size_MHz": 7.08, "highest_NQR_line_MHz": 2.1}, "O6": {"Vzz_1e21_V_per_m2": 3.14, "asymmetry": 0.24, "isotope": "17O", "quadrupole_coupling_size_MHz": 1.95, "highest_NQR_line_MHz": 0.578}, "O7": {"Vzz_1e21_V_per_m2": 8.77, "asymmetry": 0.93, "isotope": "17O", "quadrupole_coupling_size_MHz": 5.43, "highest_NQR_line_MHz": 1.45}, "O8": {"Vzz_1e21_V_per_m2": 13.4, "asymmetry": 0.14, "isotope": "17O", "quadrupole_coupling_size_MHz": 8.32, "highest_NQR_line_MHz": 2.49}, "O9": {"Vzz_1e21_V_per_m2": 8.42, "asymmetry": 0.45, "isotope": "17O", "quadrupole_coupling_size_MHz": 5.21, "highest_NQR_line_MHz": 1.51}, "O10": {"Vzz_1e21_V_per_m2": 9.0, "asymmetry": 0.87, "isotope": "17O", "quadrupole_coupling_size_MHz": 5.57, "highest_NQR_line_MHz": 1.5}}}, "ground_state": {"method": "r²SCAN+U", "program": "dft", "energy_above_hull_meV_per_atom": 1, "magnetic_order": "antiferromagnetic"}, "notes_on_the_results": {"notes": ["By Löwdin's projections, Cl's p orbital along the axis of Vzz holds 1.94 electrons, and the two across it 1.82 each on average. These counts move charge from anions to cations, so they compare only between sites with like neighbours, and to about 0.03 electron. In our tests an imbalance of under 0.2 electron followed the gradient poorly.", "Where the asymmetry is near 1, Vzz's sign and axis say little."]}, "run_times": {"this_property": ["r²SCAN+U single point with electric field gradients (68 atoms, 48 k-points, spin-polarised): 8.9 min on 16 vCPUs (Intel Xeon).", "r²SCAN+U single point (68 atoms, 48 k-points, spin-polarised): 12 min on 16 vCPUs (Intel Xeon).", "Together these used 5.7 vCPU-hours."]}}